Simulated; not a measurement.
{"fragment": "CH2", "formula": "CH2", "covered_by": "CH3*, 6 in the cell, or 5.4 a nm²", "face": "CoSi₂(111)", "about": "Part of a network of reactions for the thermal atomic layer deposition of CoSi2 on itself. The slab was cut from the crystal at rev-vdW-DF2's lattice (a = 5.349 Å), and is 10.7 Å thick, with its lowest 50% of atoms held and Si outermost. In rev-vdW-DF2 it had the lowest surface energy of 18 endings of 9 low-index faces that aren't polar, each in its smallest cell, at chemical potentials midway between those of the film's equilibria with its two neighbouring solids. In rev-vdW-DF2's tests of this slab with Cl, CO and an adatom, a finer k-mesh than the energies' moved an energy of adsorption by up to 0.02 eV (1.6%), a wider cell (where the site was the same) by 0.01 eV (1.2%), and more held layers by 0.09 eV (7.5%), where the percentages are of those energies' mean size.", "method": "Plane-wave PAW DFT in our DFT code. rev-vdW-DF2 made the structures and vibrations, from starts that learned potentials proposed, and r²SCAN+rVV10, optB88-vdW and RPBE are single points on those structures. optB88-vdW is close kin to rev-vdW-DF2, so their agreement shows little. RPBE has no dispersion, so it binds large fragments too weakly, to the slab and to each other. A star marks what is adsorbed. Energies are electronic, with no zero-point energy unless they say so. PET-MAD ran with D3 dispersion. The slab is Co36Si72, with its lowest 54 atoms held, in a cell of 1.12 nm² by 25 Å, with a dipole correction. Its k-mesh is 2×2 shifted for structures and 3×3 shifted for energies, which are extrapolated from a Gaussian smearing of 0.2 eV. Each energy had a search for lower electronic states. rev-vdW-DF2's also tested for a magnet, and the other methods have spin only where it found one. In a bond or a structure the slab's atoms are marked (s) and the layer's (l), and z is from the slab's highest atom under the layer alone. Atoms count as bonded within 1.22 times the sum of their covalent radii plus 0.1 Å, and hollows of different stacking aren't told apart. Wavenumbers are with the slab held still, so by the reduced mass the stretch of a bond to one of its atoms is too low, by up to about half where that atom is much the lighter. The layer is held still too, so the stretch of a heavy atom's bond to one of its light atoms can be several times too low. The layer's copies are spectators, and whatever the equation names is added to them. Every structure has that same count, which stay whole on the slab but are arranged anew, and its energy is taken against the layer alone, as its own search arranged it, which needn't be the lowest way. What is added can squeeze the spectators into the rest of a small cell, which can cost more than on a wide face at this coverage. Only a metal atom that is added, bare or in a complex, may bond to spectators, and not if one of its ligands is their like. Any other bond to one counts as another species, and so as another step. Whether such a layer would form, or last at a process's temperature, isn't tested here.", "the_layer_alone_in_rev-vdW-DF2": {"copies_by_their_bonds": {"C to 1 Si": 6}, "it_rebuilds_the_face": "It moves atoms of the slab by up to about 0.9 Å."}, "known_errors": ["Against 9 binding energies of H, O and small molecules on Ru, Rh and Ir, derived from measurements, the mean absolute error was 0.33 eV (29% of the mean size) in rev-vdW-DF2, 0.49 (43%) in r²SCAN+rVV10, 0.33 (29%) in optB88-vdW and 0.29 (25%) in RPBE. In rev-vdW-DF2, all of them were too strong. RPBE's error is mostly that of NH₃ and two alkanes, which it binds too weakly or not at all. In rev-vdW-DF2, 7 differences between them of over 0.2 eV (0.61 on average) were 25% off, and 100% had the right sign. So rev-vdW-DF2 missed our pass mark (0.2 eV and 25%, with differences under 50% off and 85% right in sign). Trends between faces are barely tested. No measured case had a halogen, a precursor or a large ligand, or was on Mo or a compound.", "That check is of clean faces. Among spectators only two values were checked, water's binding among O on Ru and CO's barrier to burning among O on Rh (with 0.44 of a layer, against the measured 0.5), and the mean absolute error was 0.18 eV (20% of the mean size) in rev-vdW-DF2, 0.33 (37%) in r²SCAN+rVV10, 0.18 (21%) in optB88-vdW and 0.27 (30%) in RPBE. These are too few for a pass.", "A lower arrangement may exist. A fragment that is no step's reactant has seldom had such a start.", "Of 161 random states and tops on covered faces, a search twice as long from another seed found one lower by over 0.1 eV for 29 (18%), by 1.12 eV at most, and only a higher one for 25. It found one for 1 of the 2 that had none.", "In 14 random cases with no spin in the narrower cells, VASP's r²SCAN+rVV10 gave the saddles' heights over their two ends within 0.008 eV of this program's on average (1.0% of their mean size), and 0.04 eV at worst."], "search": "The learned potential PET-MAD relaxed 121 starts, and then 64 changes to the lowest. Some were set aside, as a spectator broke up (13 starts). Another learned potential relaxed the lowest again. DFT relaxed 4 of the proposed structures.", "reaction": "CH4(g) → CH2* + H2(g)", "its_energy_eV": {"covered": {"rev-vdW-DF2": 0.82, "r²SCAN+rVV10": 1.0, "optB88-vdW": 0.71, "RPBE": 1.26, "range": "0.55 eV, 58% of their mean size (0.29 eV without RPBE)", "signs": "agree"}, "clean": {"rev-vdW-DF2": 0.79, "r²SCAN+rVV10": 0.76, "optB88-vdW": 0.8, "RPBE": 1.18}}, "rise_from_the_clean_face_eV": {"rev-vdW-DF2": 0.03, "r²SCAN+rVV10": 0.24, "optB88-vdW": -0.09, "RPBE": 0.08, "range": "0.33 eV, 300% of their mean size (0.33 eV without RPBE)", "signs": "differ"}, "in_rev-vdW-DF2": {"bonded": "C to 1 Co and 1 Si", "bonded_on_the_clean_face": "C to 1 Co and 1 Si", "bonds_to_the_slab_Å": {"C1–Si(s)": [1.82], "C1–Co(s)": [2.11]}, "own_bonds_Å": {"C1–H2": 1.09, "C1–H3": 1.09}, "bader_charge_e": -0.93, "bader_charges_e": {"C1": -0.96, "H2": 0.01, "H3": 0.01}, "work_function_eV": {"the_layer_alone": 4.23, "with_it": 4.25}, "wavenumbers_cm-1": "179 323 629 674 732 803 1345 3001 3070", "to_the_nearest_spectators_Å": ["H2–H(l) 2.22", "H3–H(l) 2.28", "C1–H(l) 3.89"], "structure_Å": "C1 0.00 0.00 1.34; H2 0.61 -0.69 1.93; H3 -0.36 0.84 1.94; Co(s) 0.95 0.58 -0.46; Si(s) -1.07 -0.66 0.02; H(l) 0.41 -2.88 2.25; H(l) -1.83 2.55 2.27; H(l) -3.72 -0.65 2.27"}, "notes_on_the_results": {"doubts": ["CH2*, with the layer, moves an atom of the slab by about 0.85 Å, so it doesn't simply lie on the face as that was cut."]}, "run_times": ["a search for a fragment's layers with the learned potential PET-MAD (168 atoms): 4,833 s on 16 vCPUs (AMD EPYC).", "anneals by molecular dynamics, and relaxations with a learned potential, and not DFT (132 atoms): 98 s on one shared H100.", "relaxations with a learned potential, and not DFT, 2 runs (132 to 135 atoms): 2 s each on one shared H100.", "rev-vdW-DF2 relaxation of a slab in our DFT code, 9 runs (132 to 135 atoms): 60 to 385 s each on 16 vCPUs (AMD EPYC, Intel Xeon).", "rev-vdW-DF2 single point on a slab in our DFT code, with a search for lower electronic states, 4 runs (132 to 135 atoms): 62 to 1,052 s each on 16 vCPUs (AMD EPYC, Intel Xeon).", "a search for a fragment's poses with the learned potential PET-MAD (111 atoms): 165 s on 16 vCPUs (AMD EPYC).", "a search for a fragment's poses among spectators with the learned potential PET-MAD (135 atoms): 2,526 s on 16 vCPUs (Intel Xeon).", "r²SCAN+rVV10 single point on a slab in our DFT code, with a search for lower electronic states, 2 runs (132 to 135 atoms): 293 to 630 s each on 16 vCPUs (AMD EPYC, Intel Xeon).", "optB88-vdW single point on a slab in our DFT code, with a search for lower electronic states, 2 runs (132 to 135 atoms): 59 to 151 s each on 16 vCPUs (AMD EPYC, Intel Xeon).", "RPBE single point on a slab in our DFT code, with a search for lower electronic states, 2 runs (132 to 135 atoms): 41 to 63 s each on 16 vCPUs (AMD EPYC, Intel Xeon).", "rev-vdW-DF2 force constants of an adsorbate by finite differences in our DFT code (135 atoms): 384 s on 16 vCPUs (AMD EPYC)."]}